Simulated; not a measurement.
{"formula": "Ni2O(SO4)", "space_group": "C2/m", "property": "altermagnetism and spin splitting", "method": {"name": "r²SCAN+U (U = 2.4 eV on Ni)", "program": "dft", "known_error": "Its classing of a given order agreed with a second analysis for all 137 antiferromagnets in our tests, so it is as sure as the calculated order and structure."}, "notes": ["These values belong to the calculated collinear order, which may well not be the real one, and another order would have others.", "The remaining notes are on the crystal's structure and ground state.", "In our tests on oxides of divalent Mn or Ni, the gap in r²SCAN with a U was mostly too narrow, by up to 1.8 eV.", "r²SCAN+U can choose the wrong magnetic order, or give one to a crystal that really has none."], "structure": {"cell": {"a": 9.382, "b": 6.318, "c": 7.553, "beta": 119.96}, "sites": [["Ni", "4e", 0.25, 0.25, 0], ["Ni", "4i", 0.0617, 0, 0.217], ["S", "4i", 0.386, 0, 0.7012], ["O", "4i", 0.1545, 0, 0.0391], ["O", "4i", 0.2799, 0, 0.4807], ["O", "4i", 0.2894, 0, 0.8085], ["O", "8j", -0.0044, 0.3103, 0.7651]], "relaxed_in": "r²SCAN+U (U = 2.4 eV on Ni)", "starting_structure": "a calculated one from the Open Quantum Materials Database"}, "values": {"is_altermagnet": false, "largest_spin_moment_within_a_sphere_μB": 1.69, "best_other_order_less_best_altermagnet_meV_per_magnetic_atom": -5.9}, "ground_state": {"method": "r²SCAN+U", "program": "dft", "energy_above_hull_meV_per_atom": 68, "magnetic_order": "antiferromagnetic"}, "notes_on_the_results": {"notes": ["In the calculated order, spins are parallel out to 4.69 Å, and opposed in all of the Ni2–Ni2 pairs at 4.96 Å and in all at 5.06 Å. An element's sites are numbered as they come in the structure. The real crystal's pattern can be another.", "It isn't an altermagnet, since a translation takes one spin's atoms to the other's, which makes the two spins' bands the same at every k-point. Of the orders that were searched, the best altermagnet lies 5.9 meV per Ni higher. That compares the best order of each sort on the structure and k-points of the search's rougher runs, and so leaves out what each gains by relaxing."]}}